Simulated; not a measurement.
{"formula": "Cs2AlF6", "space_group": "Fm-3m", "property": "band gap", "method": {"name": "HSE06, without phonons or spin–orbit coupling", "program": "dft", "known_error": "We have no test on such magnets, and in our tests on 44 magnetic insulators of 3d metals HSE06 missed the measured gap by 0.7 eV on average."}, "notes": ["HSE06's band edges were sought on its k-mesh, at points where the ground state's bands lie at or near their edges, and where its own levels pointed to a narrower gap. So a place that symmetry doesn't fix is usually taken from those bands, and is only rough.", "Coordinates of k are in the reciprocal axes of the conventional cell.", "The remaining notes are on the crystal's structure and ground state.", "r²SCAN can choose the wrong magnetic order, or give one to a crystal that really has none."], "caution": "The crystal's structure or ground state is in some doubt; see the notes after the results.", "values": {"band_gap_eV": 0.94, "gap_type": "direct", "valence_top_at": "near k = (0.87, 0.28, 0.28)", "conduction_bottom_at": "near k = (0.87, 0.28, 0.28)", "least_direct_gap_eV": 0.94, "sizes_of_the_largest_moments_within_atomic_spheres_μB": {"F": 0.16}}, "structure": {"cell": {"a": 8.966}, "sites": [["Cs", "8c", 0.25, 0.25, 0.25], ["Al", "4a", 0, 0, 0], ["F", "24e", 0.2004, 0, 0]], "relaxed_in": "r²SCAN", "starting_structure": "a calculated one, made by putting other elements into a structure from the Materials Project or the Crystallography Open Database and relaxing it with the learned potential PET-OMat"}, "ground_state": {"method": "r²SCAN", "program": "dft", "energy_above_hull_meV_per_atom": 47, "band_gap_eV": 0.12, "magnetic_order": "ferromagnetic", "kind_of_order_is_decided_in_this_method": false}, "notes_on_the_results": {"notes": ["Both edges belong to the minority spin.", "The conduction bands are as low at L, to within 0.01 eV.", "The remaining notes are on the crystal's structure and ground state.", "The crystal's relaxation began in space group I4/mmm with 9 atoms in the primitive cell, and ended within 0.03 Å of the higher symmetry of space group Fm-3m.", "The magnetic order is undecided, since the lowest states are too close to rank with confidence.", "A distortion to a lower symmetry strains the crystal by up to 1.0% and shifts atoms by up to 0.01 Å, which is averaged out in the structure that is given."]}, "run_times": {"this_property": ["HSE06 single point with band energies, 3 runs (9 atoms, 48 k-points, spin-polarised): from 42 s to 58 s (both of those: bands at 5 k-points) on 16 vCPUs (Intel Xeon), summing to 2.6 min."]}}